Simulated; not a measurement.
{"formula": "BN", "space_group": "P-6m2", "property": "band gap", "method": {"name": "HSE06, without phonons or spin–orbit coupling, but for the values that name the coupling", "program": "dft"}, "values": {"band_gap_eV": 5.67, "gap_type": "indirect", "valence_top_at": "H", "conduction_bottom_at": "M", "least_direct_gap_eV": 5.86, "least_direct_gap_at": "K", "band_gap_with_spin_orbit_eV": 5.67}, "measured": ["Measured: optical gap 6.04 eV (deep-UV cryogenic micro-photoluminescence of the exciton).", "Measured on BN (hexagonal (h-BN), P63/mmc): smallest direct gap 6.45 eV (film, doped, 300 K, photocurrent excitation spectroscopy).", "Measured on BN (hexagonal (layered), P63/mmc): smallest direct gap 6.42 eV (film, 300 K, photocurrent excitation spectroscopy).", "Measured on BN (hexagonal layered, P63/mmc): smallest direct gap 6.36 eV (film, 300 K, photocurrent excitation spectroscopy)."], "structure": {"cell": {"a": 2.5, "c": 6.508}, "sites": [["B", "1a", 0, 0, 0], ["B", "1d", "1/3", "2/3", 0.5], ["N", "1b", 0, 0, 0.5], ["N", "1e", "2/3", "1/3", 0]], "relaxed_in": "r²SCAN+rVV10", "starting_structure": "a calculated one from the Alexandria database"}, "ground_state": {"method": "r²SCAN+rVV10", "program": "dft", "energy_above_hull_meV_per_atom": 0, "band_gap_eV": 4.86, "magnetic_order": "none"}, "notes_on_the_results": {"notes": ["Spin–orbit coupling doesn't change the gap in r²SCAN on this structure, and so is taken not to change HSE06's."], "on_the_method": {"known_error": "In our tests on crystals other than halides to which it gave 4 to 6 eV, HSE06 missed 14 measured band gaps by 0.4 eV on average, nearly always too narrow, and 28 edges of absorption by as much, either way."}}, "run_times": {"this_property": ["HSE06 single point with band energies (4 atoms, 192 k-points, bands at 5 k-points): 4 s on 16 vCPUs (AMD EPYC).", "r²SCAN single point, 2 runs (4 atoms): 4 s (324 k-points) and 5 s (1,350 k-points) on 4 vCPUs (AMD EPYC).", "r²SCAN single point with band energies, 2 runs (4 atoms, 324 k-points): 4 s (bands at 35 k-points) and 6 s (bands at 140 k-points) on 4 vCPUs (AMD EPYC).", "r²SCAN+SOC single point with band energies (4 atoms, 324 k-points, with a search for the band edges over many further k-points): 8 s on 4 vCPUs (AMD EPYC).", "Together these used 2.9 vCPU-minutes.", "Of these, the runs added for a study of the band edges with spin–orbit coupling (methods run: r²SCAN, r²SCAN+SOC) used 1.8 vCPU-minutes.", "A calculation may also rest on runs that weren't added for it."]}}